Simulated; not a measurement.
{"material": "amorphous Al₄₆Hf₃₉Sc₁₅ oxide", "family": "amorphous high-κ oxides", "design": {"base": "Al", "second": "Hf", "second_percent": 39, "third": "Sc", "third_percent": 15, "fourth": null, "fourth_percent": 0, "nitrogen": 0}, "nominal_atomic_percent": {"Al": 17.07, "Hf": 14.47, "O": 62.89, "Sc": 5.57}, "method": "One cell of this glass, which learned potentials quenched from the melt and DFT then relaxed. One cell's values scatter about the glass's. Springs kept the hot anions from pairing. So fast a quench leaves more disorder than a real glass has, and the composition may really crystallise or unmix. VASP then calculated the cells in r²SCAN+rVV10 at one k-point, without spin. A cell counts as relaxed if no force is over 0.15 eV/Å. A learned potential proposes how the ions follow a strain or a field, and directions in which it slides are pinned. That can leave one cell's modulus a fifth too high. The moduli are Voigt's averages, an upper bound. Neighbours are counted within 1.32 times the cation's usual distance to its three nearest anions, and their means are over the cations. The mean bond length averages each kind of bond's median. The formation energy is from the elements' crystals and molecules, whose runs had their own cutoff and k-meshes, with no correction. The electrons' responses are plain r²SCAN's. The spectrum is of independent electrons on a finer mesh, with the empty bands raised by HSE06's shift. Tauc's line is fitted where α is 30,000 to 200,000 per cm, and no gap is given where it ends well below the cells' lowest transitions. The index is at 633 nm, from ε∞ in a finite field, with that spectrum's dispersion.", "check_against_measurements": {"summary": "Against measurements on dense films and bulk glasses of oxides and oxynitrides, this method's mean error, and its root-mean-square error in a change, were: density 1% low and 5% (45 cases); Young's modulus 18% low and 21% (29 cases); index 1% high and 3% (34 cases); dielectric constant κ 3% low and 37% (76 cases); Tauc gap 13% low and 23% (31 cases, and 1 with no value). Over amorphous materials of all sorts, they were 1% high and 2% for 50 bond lengths, and 1% high and 13% for 53 coordination numbers. No formation energy or thermal conductivity was compared.", "properties": {"density": {"bar": "met", "least_change_taken_as_resolved": "12%"}, "Young's modulus": {"bar": "missed, with an error in a change of 21% (23% among films), against a bar of 11% and 64% for predicting no change", "least_change_taken_as_resolved": "26%"}, "refractive index": {"bar": "missed, with an error in a change of 4.1% among films, against a bar of 3.5% and 19% for predicting no change", "least_change_taken_as_resolved": "7%"}, "dielectric constant κ": {"bar": "missed, with an error in a change of 37% (45% among films), against a bar of 15% and 90% for predicting no change", "least_change_taken_as_resolved": "57%"}, "Tauc gap": {"bar": "missed, with an error in a change of 23%, against a bar of 9% and 39% for predicting no change", "least_change_taken_as_resolved": "26%"}, "mean bond length": {"bar": "missed, with an error in a change of 2.7% among films, against a bar of 2% and 22% for predicting no change", "least_change_taken_as_resolved": "4%"}, "mean coordination number": {"bar": "missed, with an error in a change of 13% (15% among films), against a bar of 10% and 69% for predicting no change", "least_change_taken_as_resolved": "17%"}}}, "atoms_in_the_cell": {"Al": 17, "Hf": 15, "O": 63, "Sc": 5}, "density_g_per_cm3": 6.167, "youngs_modulus_gpa": 144.509, "mean_coordination": 5.514, "mean_bond_length_angstrom": 1.997, "formation_energy_ev_per_atom": -3.525, "static_dielectric_constant": 13.876, "refractive_index": 1.912, "tauc_gap_ev": 5.851, "bulk_modulus_gpa": 109.229, "shear_modulus_gpa": 56.471, "electronic_dielectric_constant": 3.569, "hse06_gap_between_levels_at_gamma_ev": 5.642, "failures": [], "structure_from_the_learned_potential": {"cubic_cell_side_angstrom": 10.585, "positions_angstrom": {"Al": [[9.599, 3.539, 6.164], [8.82, 0.86, 7.67], [2.353, 7.305, 10.471], [0.784, 0.884, 8.686], [6.752, 7.396, 0.682], [3.526, 8.544, 5.239], [1.698, 6.659, 4.878], [2.397, 2.793, 0.297], [8.276, 9.57, 2.352], [1.658, 3.489, 7.841], [2.167, 10.22, 0.447], [0.824, 8.653, 3.145], [4.754, 3.924, 7.024], [5.943, 2.159, 2.266], [5.241, 8.434, 2.624], [7.429, 5.674, 6.77], [7.236, 4.859, 9.135]], "Hf": [[4.107, 0.718, 6.812], [3.244, 3.481, 4.174], [2.228, 6.364, 7.713], [8.292, 1.435, 10.518], [10.027, 8.852, 6.228], [1.272, 5.61, 2.131], [6.735, 9.099, 5.48], [4.684, 5.129, 1.002], [4.494, 8.798, 8.81], [3.084, 0.493, 2.951], [7.792, 1.305, 4.942], [1.201, 1.016, 5.574], [7.689, 8.657, 8.756], [8.96, 6.142, 3.94], [8.185, 4.491, 1.106]], "O": [[6.074, 8.439, 9.981], [7.706, 6.563, 8.273], [0.691, 7.158, 6.373], [3.148, 6.81, 5.94], [7.62, 10.262, 3.802], [0.508, 9.712, 4.749], [4.985, 2.357, 7.736], [8.285, 10.189, 6.376], [8.977, 2.652, 1.495], [6.188, 4.757, 7.647], [1.647, 2.028, 3.726], [1.455, 3.605, 1.583], [9.58, 8.384, 8.151], [0.814, 4.978, 8.159], [6.351, 1.243, 0.838], [4.058, 3.415, 10.546], [4.272, 4.857, 2.922], [8.376, 2.286, 6.653], [1.872, 5.015, 4.063], [4.557, 0.208, 8.861], [4.445, 9.909, 2.324], [8.471, 7.757, 10.541], [0.289, 6.875, 3.756], [10.462, 0.206, 7.147], [4.317, 2.138, 2.993], [5.061, 7.074, 1.518], [5.164, 8.304, 4.42], [9.728, 8.636, 2.452], [1.654, 2.471, 9.294], [1.538, 9.984, 2.112], [3.616, 6.932, 9.025], [6.87, 2.58, 3.76], [5.906, 0.377, 5.708], [3.142, 8.916, 10.424], [2.148, 0.735, 7.458], [1.12, 7.532, 1.296], [2.749, 5.749, 0.693], [7.187, 5.726, 5.075], [8.93, 4.956, 9.912], [7.121, 3.129, 9.777], [3.068, 10.442, 4.914], [1.02, 7.217, 9.296], [8.859, 10.392, 0.907], [7.675, 0.157, 8.904], [4.869, 4.081, 5.281], [9.713, 1.64, 9.065], [9.763, 1.619, 4.471], [6.245, 8.511, 7.328], [0.599, 2.843, 6.548], [9.021, 4.954, 7.014], [9.922, 5.079, 2.115], [8.547, 7.872, 5.192], [6.237, 3.832, 1.733], [9.557, 4.255, 4.506], [3.1, 2.261, 5.775], [7.56, 5.837, 2.554], [6.52, 5.67, 0.006], [6.937, 8.495, 2.087], [2.855, 1.181, 0.842], [2.413, 8.015, 3.894], [3.795, 9.158, 6.918], [0.781, 10.248, 9.984], [3.134, 4.456, 7.513]], "Sc": [[9.845, 6.212, 8.589], [6.131, 4.613, 3.781], [5.278, 1.947, 9.711], [10.176, 8.732, 0.393], [10.407, 2.925, 3.032]]}}, "structure_relaxed_by_dft": {"cubic_cell_side_angstrom": 10.556, "positions_angstrom": {"Al": [[9.565, 3.48, 6.001], [8.768, 0.871, 7.681], [2.361, 7.282, 10.462], [0.777, 0.883, 8.687], [6.777, 7.294, 0.786], [3.507, 8.519, 5.256], [1.691, 6.624, 4.912], [2.388, 2.776, 0.307], [8.263, 9.518, 2.373], [1.676, 3.472, 7.808], [2.134, 10.174, 0.479], [0.794, 8.606, 3.164], [4.765, 3.901, 6.958], [5.921, 2.175, 2.259], [5.19, 8.4, 2.629], [7.464, 5.664, 6.642], [7.231, 4.84, 9.029]], "Hf": [[4.087, 0.707, 6.807], [3.213, 3.454, 4.136], [2.27, 6.341, 7.724], [8.295, 1.4, 10.538], [10.0, 8.857, 6.268], [1.306, 5.596, 2.153], [6.733, 9.054, 5.481], [4.667, 5.096, 0.92], [4.497, 8.773, 8.832], [3.038, 0.48, 2.965], [7.695, 1.32, 4.975], [1.18, 1.029, 5.581], [7.646, 8.602, 8.783], [8.922, 6.258, 3.779], [8.184, 4.492, 1.008]], "O": [[6.059, 8.346, 10.012], [7.719, 6.556, 8.159], [0.704, 7.168, 6.413], [3.162, 6.776, 5.944], [7.681, 10.242, 3.838], [0.453, 9.701, 4.735], [5.013, 2.343, 7.688], [8.245, 10.167, 6.402], [8.973, 2.663, 1.494], [6.218, 4.736, 7.528], [1.625, 2.0, 3.73], [1.492, 3.595, 1.628], [9.568, 8.401, 8.21], [0.853, 4.967, 8.139], [6.359, 1.239, 0.858], [4.055, 3.358, 10.502], [4.19, 4.796, 2.844], [8.309, 2.296, 6.67], [1.847, 4.978, 4.107], [4.548, 0.214, 8.861], [4.357, 9.841, 2.301], [8.442, 7.695, 10.545], [0.316, 6.838, 3.785], [10.419, 0.226, 7.143], [4.3, 2.099, 2.976], [5.06, 6.994, 1.578], [5.141, 8.299, 4.432], [9.619, 8.434, 2.502], [1.632, 2.476, 9.282], [1.461, 9.95, 2.132], [3.643, 6.894, 9.058], [6.834, 2.6, 3.756], [5.878, 0.373, 5.679], [3.131, 8.891, 10.428], [2.133, 0.761, 7.46], [1.142, 7.521, 1.326], [2.727, 5.712, 0.668], [7.179, 5.769, 4.94], [8.924, 4.953, 9.794], [7.143, 3.124, 9.756], [3.038, 10.401, 4.938], [1.025, 7.197, 9.295], [8.914, 10.337, 0.959], [7.636, 0.148, 8.926], [4.849, 4.088, 5.215], [9.685, 1.624, 9.071], [9.713, 1.771, 4.576], [6.206, 8.526, 7.338], [0.607, 2.867, 6.513], [9.038, 4.923, 6.884], [9.918, 5.124, 2.024], [8.532, 7.861, 5.219], [6.234, 3.849, 1.719], [9.484, 4.33, 4.378], [3.11, 2.256, 5.767], [7.542, 5.973, 2.327], [6.478, 5.633, 10.474], [6.872, 8.535, 2.102], [2.791, 1.17, 0.88], [2.394, 7.992, 3.92], [3.746, 9.115, 6.948], [0.778, 10.187, 9.954], [3.17, 4.434, 7.515]], "Sc": [[9.85, 6.192, 8.47], [6.069, 4.645, 3.717], [5.311, 1.925, 9.658], [10.169, 8.632, 0.349], [10.367, 2.969, 3.019]]}}, "run_times": ["melt and quench on the learned potential PET-MAD-S 1.6 (with VASP's single points, to correct its pressure), 6 runs (97 to 102 atoms): 6,060 to 6,931 s each on 4 vCPUs (AMD EPYC).", "r²SCAN+rVV10 relaxation in VASP, 6 runs (97 to 102 atoms): 439 to 992 s each on 16 vCPUs (AMD EPYC, Intel Xeon).", "r²SCAN response to a field in VASP, 4 runs (97 to 102 atoms): 1,494 to 1,857 s each on 16 vCPUs (AMD EPYC).", "r²SCAN+rVV10 force constants in VASP, 4 runs (97 to 102 atoms): 513 to 896 s each on 16 vCPUs (AMD EPYC, Intel Xeon).", "r²SCAN+rVV10 elastic constants in VASP, 6 runs (97 to 102 atoms): 869 to 1,498 s each on 16 vCPUs (AMD EPYC).", "HSE06 levels in VASP, 4 runs (97 to 102 atoms): 208 to 270 s each on 16 vCPUs (AMD EPYC, Intel Xeon).", "r²SCAN optical spectrum in VASP, 4 runs (97 to 102 atoms): 518 to 948 s each on 16 vCPUs (AMD EPYC)."]}